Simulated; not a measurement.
{"material": "amorphous La₁O₁.₀₉N₀.₂₇ on monolayer WS₂", "family": "amorphous insulators on monolayer channels", "design": {"channel": "WS2", "host": "La", "guest": null, "share": 0.1, "nitrogen": 0.2}, "what": "one periodic stack of amorphous La₁O₁.₀₉N₀.₂₇ and monolayer WS₂, with two interfaces", "formula": "La42W12H8N12O49S24", "method": "A stack is periodic, with one perfect trigonal prismatic sheet of 12 formula units between the two faces of a film of the insulator. The film was melted and quenched alone by the learned potential PET-MAD, with every mass set to 25 u, and four hydrogens on each face, which extra anions balance (two H₂O in an oxide). Restraints kept it within 21 Å, the anions apart, and each hydrogen on an anion near its face. That potential, with D3's dispersion, laid the sheet on the film and set the stack's height. Then r²SCAN+rVV10 relaxed its atoms for up to about eight steps at Γ, and r²SCAN at one other k-point lined up the sheet and the film's middle by the potentials at their atoms. The insulator's edges are medians over 6 cells of the glass alone, which PET-MAD quenched and r²SCAN relaxed. They are from PBE0 with 1/ε∞ of exact exchange, in one snapshot of PET-MAD's zero-point and 300 K vibrations. The sheet is cut from the 2H crystal, as r²SCAN+rVV10 relaxes that. Its edges are the free sheet's in HSE06, each moved as spin–orbit coupling moves r²SCAN's. The code is our DFT code, but for the crystal, the spin–orbit shifts and the glass's ε∞, which are VASP's.", "check_against_measurements": {"summary": "This method failed its check, against 20 barriers for holes by photoemission on MoS₂ and WS₂ of one or more layers. A change of insulator was 1.31 eV off (root mean square), where 0.5 was allowed and predicting no change gives 1.28. The values were 1.0 eV off, and the worst, one each of TiO₂ and ZnO, 2.5 eV. Three changes of channel on silica were 0.95 eV off, against 0.57. Six conduction edges by internal photoemission were from 0.4 eV too low to 1.4 eV too high. These figures are from before hydrogen was tethered to the anions in the melt. The channel's gap, which the barrier for electrons subtracts, is unchecked, as are the density, the permittivity and the bonds.", "properties": {}}, "caveats": ["The barriers rest on the dipoles of the film's faces, which the potential and the assumed amount of hydrogen set, and the standard errors leave that out. The potential feels no long-range field, and nothing keeps a film unpolarised. So a stack's barriers are for the film's middle, between faces whose own can differ by 2 eV. An insulator that is grown on a sheet may meet it quite differently, and its screening of the sheet's gap isn't included.", "A stack has a gap if r²SCAN gives it over 0.3 eV at its one k-point. The others are averaged in, and the mean is unsound if they are the majority.", "By our own rule, a cell is partly crystallised if its cations' strongest Bragg peak is over half a perfect crystal's. Glassy ones have 0.15 to 0.4 of it, and some lie between.", "The hybrid's gaps of these glasses can miss those of real films by about 2 eV either way. Silica's is 9.9 eV against a measured 8.9 (Afanas'ev and Stesmans, 2000).", "The quick quench leaves defects in some films, such as molecules of water, or silicon with under four anions."], "this_stack": {"electron_barrier_ev": null, "hole_barrier_ev": null, "r2scan_gap_at_one_k_point_ev": 0.088}, "mean_of_all_stacks": {"electron_barrier_ev": null, "hole_barrier_ev": null, "percent_with_a_gap": 0.0}, "partly_crystallised": false, "strongest_bragg_peak_of_the_cations": 0.423, "closest_pair_across_without_hydrogen": {"atoms": "S–O", "angstrom": 2.78}, "hydrogens_on_no_anion": 0, "quench_ps": 15.9, "structure_from_learned_potential": {"lattice_angstrom": [[10.97, 0.0, 0.0], [-5.485, 9.5, 0.0], [0.0, 0.0, 24.516]], "sites_fractional": [["W", 0.1921, 0.6829, 0.0634], ["S", 0.8606, 0.348, 0.0001], ["S", 0.8585, 0.3478, 0.1269], ["W", 0.3599, 0.015, 0.0624], ["S", 0.0252, 0.6815, 0.9987], ["S", 0.0262, 0.6843, 0.1269], ["W", 0.1937, 0.1829, 0.0631], ["S", 0.8591, 0.8482, 0.9993], ["S", 0.8584, 0.8476, 0.1263], ["W", 0.3593, 0.5151, 0.064], ["S", 0.0255, 0.1813, 0.0001], ["S", 0.0255, 0.1807, 0.1269], ["W", 0.5262, 0.8492, 0.0635], ["S", 0.1925, 0.5157, 0.0005], ["S", 0.192, 0.516, 0.1276], ["W", 0.5243, 0.3481, 0.0631], ["S", 0.1935, 0.0161, 0.9989], ["S", 0.1928, 0.0153, 0.1257], ["W", 0.6912, 0.6814, 0.0634], ["S", 0.3592, 0.3499, 0.9992], ["S", 0.3589, 0.3486, 0.1276], ["W", 0.8576, 0.0143, 0.0632], ["S", 0.5252, 0.6816, 0.9998], ["S", 0.5263, 0.6827, 0.128], ["W", 0.6928, 0.1812, 0.063], ["S", 0.3589, 0.8474, 0.9989], ["S", 0.3588, 0.8495, 0.1273], ["W", 0.8604, 0.5158, 0.0635], ["S", 0.5274, 0.1831, 0.9984], ["S", 0.5252, 0.1814, 0.1259], ["W", 0.026, 0.8482, 0.0628], ["S", 0.6927, 0.5141, 0.0002], ["S", 0.6916, 0.5146, 0.1271], ["W", 0.0258, 0.3483, 0.0639], ["S", 0.6928, 0.0153, 0.9987], ["S", 0.6926, 0.0155, 0.1276], ["O", 0.1127, 0.2498, 0.5356], ["O", 0.8403, 0.9911, 0.4637], ["N", 0.0302, 0.8795, 0.8739], ["N", 0.9224, 0.7, 0.5705], ["La", 0.8978, 0.0658, 0.2556], ["La", 0.442, 0.8126, 0.3045], ["O", 0.8585, 0.9481, 0.7318], ["La", 0.7447, 0.849, 0.3751], ["O", 0.9859, 0.9132, 0.239], ["La", 0.6415, 0.2351, 0.8456], ["O", 0.066, 0.7804, 0.6903], ["La", 0.4594, 0.4663, 0.4669], ["O", 0.0993, 0.133, 0.8093], ["O", 0.2095, 0.0269, 0.3535], ["O", 0.7, 0.3303, 0.5865], ["La", 0.3712, 0.3832, 0.3173], ["La", 0.8909, 0.8225, 0.6515], ["La", 0.7244, 0.4793, 0.3778], ["La", 0.0704, 0.7754, 0.3743], ["La", 0.9833, 0.5578, 0.6579], ["La", 0.0215, 0.2042, 0.7354], ["La", 0.9203, 0.0771, 0.8731], ["La", 0.0931, 0.1129, 0.4204], ["O", 0.8352, 0.6721, 0.7939], ["N", 0.3466, 0.391, 0.7687], ["O", 0.3838, 0.2293, 0.2535], ["O", 0.6784, 0.8403, 0.2818], ["La", 0.3449, 0.1861, 0.7436], ["N", 0.0682, 0.4535, 0.7273], ["O", 0.6098, 0.4712, 0.2921], ["La", 0.2395, 0.5036, 0.566], ["O", 0.2688, 0.9454, 0.77], ["La", 0.0242, 0.8892, 0.7758], ["O", 0.547, 0.5363, 0.862], ["La", 0.0723, 0.4592, 0.2662], ["La", 0.606, 0.2543, 0.254], ["O", 0.2417, 0.677, 0.8515], ["O", 0.3096, 0.7964, 0.381], ["La", 0.7941, 0.6677, 0.8846], ["O", 0.2672, 0.9738, 0.5837], ["La", 0.2245, 0.1723, 0.6003], ["La", 0.7778, 0.6936, 0.2529], ["O", 0.4474, 0.0202, 0.281], ["La", 0.6626, 0.9465, 0.7667], ["N", 0.8436, 0.7108, 0.3442], ["La", 0.6225, 0.5494, 0.7551], ["La", 0.4392, 0.0839, 0.3829], ["La", 0.5024, 0.8489, 0.4649], ["O", 0.3988, 0.1689, 0.8542], ["La", 0.3223, 0.3263, 0.8601], ["O", 0.833, 0.9391, 0.5881], ["O", 0.5964, 0.3066, 0.7644], ["La", 0.5726, 0.4823, 0.6085], ["O", 0.1251, 0.0826, 0.6857], ["O", 0.6539, 0.2562, 0.3429], ["La", 0.3124, 0.9119, 0.6719], ["La", 0.5009, 0.1389, 0.5482], ["N", 0.5282, 0.967, 0.8588], ["N", 0.8996, 0.5468, 0.2384], ["La", 0.319, 0.5515, 0.7129], ["O", 0.0154, 0.4525, 0.5784], ["O", 0.476, 0.3284, 0.3953], ["La", 0.0307, 0.4805, 0.823], ["La", 0.8655, 0.142, 0.534], ["N", 0.5515, 0.6487, 0.5466], ["O", 0.9935, 0.463, 0.3514], ["O", 0.497, 0.708, 0.7744], ["La", 0.1995, 0.5546, 0.4062], ["La", 0.2193, 0.9994, 0.2564], ["O", 0.5153, 0.6718, 0.4123], ["O", 0.5693, 0.9937, 0.6862], ["O", 0.4254, 0.3067, 0.5402], ["N", 0.8334, 0.4632, 0.8752], ["O", 0.3105, 0.7016, 0.6358], ["O", 0.7533, 0.5092, 0.6806], ["La", 0.8268, 0.2118, 0.3752], ["O", 0.705, 0.5413, 0.4685], ["O", 0.3248, 0.4109, 0.6356], ["O", 0.1484, 0.2787, 0.2529], ["N", 0.8437, 0.18, 0.8056], ["O", 0.0498, 0.8934, 0.458], ["La", 0.1584, 0.806, 0.5149], ["O", 0.0267, 0.6187, 0.4479], ["O", 0.2843, 0.6669, 0.4962], ["La", 0.8572, 0.4708, 0.5156], ["O", 0.3918, 0.9933, 0.4723], ["O", 0.6057, 0.9928, 0.5474], ["O", 0.6278, 0.6781, 0.6704], ["O", 0.2947, 0.5581, 0.3103], ["La", 0.8092, 0.7765, 0.5094], ["O", 0.1675, 0.7511, 0.2755], ["O", 0.8016, 0.2619, 0.4683], ["O", 0.1098, 0.3494, 0.885], ["O", 0.7283, 0.8589, 0.8597], ["N", 0.4439, 0.1857, 0.6569], ["La", 0.5758, 0.824, 0.6127], ["O", 0.8492, 0.2464, 0.2668], ["N", 0.9354, 0.0799, 0.3501], ["O", 0.6031, 0.9792, 0.3808], ["La", 0.2872, 0.9131, 0.8622], ["La", 0.4705, 0.7092, 0.8659], ["La", 0.6658, 0.2532, 0.6804], ["O", 0.2351, 0.3612, 0.4099], ["H", 0.8557, 0.4829, 0.2715], ["H", 0.2018, 0.2804, 0.2213], ["H", 0.0793, 0.7013, 0.2548], ["H", 0.8652, 0.4837, 0.2048], ["H", 0.6042, 0.9845, 0.887], ["H", 0.861, 0.4501, 0.9138], ["H", 0.1201, 0.3949, 0.9198], ["H", 0.0624, 0.9184, 0.9124]]}, "structure_after_r2scan": {"lattice_angstrom": [[10.97, 0.0, 0.0], [-5.485, 9.5, 0.0], [0.0, 0.0, 24.516]], "sites_fractional": [["W", 0.2092, 0.6706, 0.0623], ["S", 0.8783, 0.3355, 0.9989], ["S", 0.8769, 0.3364, 0.1265], ["W", 0.3776, 0.0023, 0.0614], ["S", 0.0435, 0.6698, 0.9972], ["S", 0.0445, 0.6713, 0.1262], ["W", 0.2117, 0.1707, 0.0626], ["S", 0.8778, 0.8379, 0.998], ["S", 0.8753, 0.8338, 0.1253], ["W", 0.3769, 0.5019, 0.0625], ["S", 0.0439, 0.1696, 0.9991], ["S", 0.0428, 0.1675, 0.1266], ["W", 0.5445, 0.8383, 0.0619], ["S", 0.2104, 0.5038, 0.9994], ["S", 0.2108, 0.5045, 0.1268], ["W", 0.5408, 0.335, 0.0618], ["S", 0.2103, 0.0031, 0.998], ["S", 0.2103, 0.0017, 0.1254], ["W", 0.7093, 0.6691, 0.0614], ["S", 0.3756, 0.3362, 0.9978], ["S", 0.3769, 0.3367, 0.1267], ["W", 0.8752, 0.0021, 0.0626], ["S", 0.5424, 0.6697, 0.998], ["S", 0.5443, 0.6707, 0.1261], ["W", 0.7111, 0.1691, 0.0623], ["S", 0.376, 0.835, 0.9973], ["S", 0.377, 0.8365, 0.1261], ["W", 0.8787, 0.5042, 0.0623], ["S", 0.5452, 0.17, 0.9975], ["S", 0.5429, 0.169, 0.1254], ["W", 0.043, 0.8348, 0.0617], ["S", 0.7095, 0.5002, 0.9987], ["S", 0.7081, 0.502, 0.1254], ["W", 0.0438, 0.3359, 0.0633], ["S", 0.711, 0.0042, 0.9976], ["S", 0.7097, 0.0028, 0.127], ["O", 0.1072, 0.2609, 0.5402], ["O", 0.8372, 0.0108, 0.4625], ["N", 0.0343, 0.8572, 0.877], ["N", 0.9019, 0.7033, 0.5707], ["La", 0.888, 0.0748, 0.2555], ["La", 0.4338, 0.8179, 0.3066], ["O", 0.8547, 0.9517, 0.7348], ["La", 0.7393, 0.8526, 0.3743], ["O", 0.9787, 0.9264, 0.2299], ["La", 0.6335, 0.234, 0.8482], ["O", 0.0561, 0.7772, 0.6908], ["La", 0.454, 0.4738, 0.4663], ["O", 0.0847, 0.1217, 0.8168], ["O", 0.2033, 0.0379, 0.3545], ["O", 0.7209, 0.3167, 0.5901], ["La", 0.3621, 0.3893, 0.3178], ["La", 0.8892, 0.8326, 0.6514], ["La", 0.7202, 0.486, 0.376], ["La", 0.0656, 0.7818, 0.3757], ["La", 0.9716, 0.5547, 0.6561], ["La", 0.0239, 0.2077, 0.7387], ["La", 0.9053, 0.0852, 0.8743], ["La", 0.0843, 0.1185, 0.4208], ["O", 0.8323, 0.6624, 0.797], ["N", 0.3207, 0.3814, 0.7705], ["O", 0.365, 0.2333, 0.2495], ["O", 0.6716, 0.8448, 0.2813], ["La", 0.3421, 0.1877, 0.7435], ["N", 0.0577, 0.4506, 0.7267], ["O", 0.6031, 0.4734, 0.2895], ["La", 0.2394, 0.5137, 0.5664], ["O", 0.2627, 0.9467, 0.7704], ["La", 0.0166, 0.8862, 0.7771], ["O", 0.5397, 0.5285, 0.8652], ["La", 0.0612, 0.4651, 0.268], ["La", 0.5982, 0.2566, 0.2554], ["O", 0.2377, 0.6687, 0.85], ["O", 0.2996, 0.8034, 0.3821], ["La", 0.7899, 0.6644, 0.8868], ["O", 0.2576, 0.9782, 0.5844], ["La", 0.2225, 0.1813, 0.601], ["La", 0.7698, 0.6993, 0.2515], ["O", 0.4372, 0.0271, 0.2815], ["La", 0.6551, 0.9436, 0.7651], ["N", 0.8427, 0.7204, 0.339], ["La", 0.6211, 0.5515, 0.7555], ["La", 0.4311, 0.0922, 0.3853], ["La", 0.5002, 0.8574, 0.4652], ["O", 0.3903, 0.1643, 0.8593], ["La", 0.3098, 0.3203, 0.861], ["O", 0.8297, 0.9513, 0.5883], ["O", 0.5911, 0.3108, 0.7675], ["La", 0.5696, 0.4925, 0.61], ["O", 0.1235, 0.0831, 0.6877], ["O", 0.6468, 0.2595, 0.3442], ["La", 0.2998, 0.9102, 0.6715], ["La", 0.5004, 0.1456, 0.5506], ["N", 0.5272, 0.9654, 0.8635], ["N", 0.896, 0.5572, 0.2327], ["La", 0.3128, 0.5565, 0.7148], ["O", 0.0234, 0.4877, 0.5725], ["O", 0.4704, 0.3369, 0.3941], ["La", 0.0195, 0.4826, 0.8214], ["La", 0.8559, 0.155, 0.5367], ["N", 0.5451, 0.6562, 0.5473], ["O", 0.9808, 0.4666, 0.3518], ["O", 0.4985, 0.705, 0.7765], ["La", 0.1914, 0.5592, 0.4072], ["La", 0.2067, 0.0032, 0.2592], ["O", 0.5076, 0.6779, 0.4098], ["O", 0.5572, 0.9915, 0.688], ["O", 0.4295, 0.3177, 0.5406], ["N", 0.8262, 0.4512, 0.8839], ["O", 0.304, 0.7046, 0.6376], ["O", 0.7425, 0.5098, 0.6805], ["La", 0.8143, 0.2109, 0.3788], ["O", 0.7013, 0.5589, 0.4649], ["O", 0.3247, 0.4205, 0.6383], ["O", 0.1385, 0.2916, 0.2491], ["N", 0.8331, 0.1806, 0.8076], ["O", 0.0421, 0.8983, 0.4577], ["La", 0.1563, 0.8097, 0.5153], ["O", 0.0183, 0.6232, 0.4488], ["O", 0.2832, 0.6754, 0.4954], ["La", 0.8448, 0.4786, 0.5147], ["O", 0.3865, 0.9993, 0.4743], ["O", 0.5998, 0.9959, 0.5479], ["O", 0.6265, 0.6894, 0.6719], ["O", 0.2865, 0.5628, 0.3114], ["La", 0.8028, 0.7891, 0.51], ["O", 0.162, 0.7529, 0.2735], ["O", 0.7814, 0.2662, 0.4689], ["O", 0.0987, 0.3505, 0.8847], ["O", 0.7261, 0.8527, 0.8652], ["N", 0.4449, 0.1976, 0.6559], ["La", 0.5706, 0.8313, 0.6143], ["O", 0.8313, 0.2522, 0.2615], ["N", 0.9279, 0.0855, 0.3475], ["O", 0.5953, 0.9817, 0.3794], ["La", 0.2866, 0.9081, 0.8616], ["La", 0.4677, 0.7025, 0.8671], ["La", 0.6619, 0.2525, 0.683], ["O", 0.227, 0.3656, 0.4112], ["H", 0.848, 0.5025, 0.2675], ["H", 0.202, 0.2762, 0.2265], ["H", 0.074, 0.7063, 0.2524], ["H", 0.8585, 0.4833, 0.2026], ["H", 0.6187, 0.9787, 0.8803], ["H", 0.8852, 0.4652, 0.9182], ["H", 0.1172, 0.4065, 0.9174], ["H", 0.0769, 0.9445, 0.9018]]}, "definitions": "The barrier for holes is the channel's valence edge less the insulator's, and that for electrons is the insulator's conduction edge less the channel's. By our own rule, the glass's valence edge passes over one filled level for every 20 anions, which in oxides usually puts it 0.2 to 0.7 eV under the highest, and with nitrogen can put it further. Its conduction edge passes over up to as many empty levels that are spread over fewer than ten atoms.", "notes_on_the_results": {"why_null": "Most of this design's stacks have no gap, so charge can cross their interfaces and pin the line-up. The mean barriers are left null, as are those of each stack with no gap."}, "run_times": ["r²SCAN and HSE06 on the channel in our DFT code, 2 runs (3 to 12 atoms): 22 to 28 s each on 16 vCPUs (AMD EPYC, Intel Xeon).", "melt, quench and vibrations of the glass with PET-MAD, 6 runs (92 atoms): 1,346 to 2,414 s each on 4 vCPUs (AMD EPYC).", "r²SCAN relaxation of the glass in our DFT code, 6 runs (92 atoms): 142 to 926 s each on 16 vCPUs (AMD EPYC, Intel Xeon).", "levels of the glass in our DFT code, once with HSE06 and twice with dielectric-dependent PBE0, 6 runs (92 atoms): 283 to 610 s each on 16 vCPUs (AMD EPYC, Intel Xeon).", "melt and quench of the film with PET-MAD, 16 runs (111 atoms): 1,214 to 1,826 s each on 4 vCPUs (AMD EPYC).", "relaxation of the sheet on the film with PET-MAD and D3, 16 runs (147 atoms): 269 to 504 s each on 4 vCPUs (AMD EPYC).", "r²SCAN+rVV10 relaxation of the stack in our DFT code, 16 runs (147 atoms): 82 to 388 s each on 16 vCPUs (AMD EPYC, Intel Xeon)."]}